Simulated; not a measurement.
{"series": "Te_S in monolayer MoS₂", "what_changes": "the biaxial strain", "about": "These values are gathered from the members' own records, and the series may have further members that aren't given here. A pair of members is compared in the methods that have both. The methods disagree on it if two put it in opposite orders, each by more than any stated margin, and it's otherwise too close to tell if one is within that margin. Signs are counted likewise. A percentage is null where the mean size is within the margin. Agreement between methods doesn't show that they're right.", "quantities": [{"quantity": "the neutral defect's formation energy, with every element from its own phase, in eV", "methods_and_checks": ["Plane-wave DFT, of single defects or pairs in free-standing monolayers, in cells of 72 to 252 sites at Γ, with no spin–orbit coupling. Each charge's lowest shape and spin was searched for, and charged cells are corrected to a lone defect. HSE06, r²SCAN+rVV10 and rev-vdW-DF2 are relaxed on their own lattices. The screened hybrid, whose exact exchange follows the sheet's screening, is a single point on HSE06's structure. X_Y is X on a site of Y, v a vacancy, ad an adatom and i an interstitial. The levels missed their lab check, by about 15% of the gap against 12 that were measured on substrates, and ordered those no better than chance. HSE06's type of doping was right in 24 of 26 cases. No formation energy was checked against a measurement."], "members": [{"member": "-2%", "HSE06": 1.22, "r²SCAN+rVV10": 1.3, "rev-vdW-DF2": 1.28}, {"member": "0%", "HSE06": 1.04, "r²SCAN+rVV10": 1.13, "rev-vdW-DF2": 1.12}, {"member": "+2%", "HSE06": 0.86, "r²SCAN+rVV10": 0.96, "rev-vdW-DF2": 0.96}, {"member": "+4%", "HSE06": 0.68, "r²SCAN+rVV10": 0.78, "rev-vdW-DF2": 0.8}], "agreement": {"margin": 0.1, "all methods": {"on_each_member's_sign": {"agree": 4, "disagree": 0}, "on_each_pair's_order": {"agree": 6, "disagree": 0}}, "r²SCAN+rVV10 against HSE06": {"on_each_member's_sign": {"agree": 4, "disagree": 0}, "on_each_pair's_order": {"agree": 6, "disagree": 0}, "mean_difference": 0.0925, "mean_absolute_difference_as_percent_of_the_mean_size": 9.7, "mean_absolute_difference_in_changes_between_members_as_percent_of_their_mean_size": 3.9}, "rev-vdW-DF2 against HSE06": {"on_each_member's_sign": {"agree": 4, "disagree": 0}, "on_each_pair's_order": {"agree": 6, "disagree": 0}, "mean_difference": 0.09, "mean_absolute_difference_as_percent_of_the_mean_size": 9.5, "mean_absolute_difference_in_changes_between_members_as_percent_of_their_mean_size": 11.1}}}]}